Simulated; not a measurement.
{"subject": "Diffusion of one Ni adatom at a B step (with a triangular microfacet) of Cu(111)", "series": ["Adatoms at a B step (with a triangular microfacet) of Cu(111), in which the adatom changes", "Ni adatoms at a B step (with a triangular microfacet) of metals' close-packed faces, in which the substrate's metal changes"], "substrate": "The cell has Cu₉₆ and one adatom, in 10.07 × 11.81 Å at 90°, and is 24.2 Å high. It was cut from the fcc crystal (a = 3.561 Å in r²SCAN+rVV10), with close-packed rows along x, and its lowest 48 atoms are held. The slab is the vicinal (3 3 2) face, whose straight steps have no kinks and lie only five or six rows apart. The clean slab was relaxed in each semilocal method, also from one random shake, which found nothing lower by over 0.02 eV. No other reconstruction was tried, whatever the real face does.", "method": {"r²SCAN+rVV10": "Plane-wave PAW in the DFT code, with a cutoff of 510 eV (the middle of a smooth one), 3 × 3 k-points centred on Γ, Gaussian smearing of 0.15 eV extrapolated to zero, and a dipole correction. Spin is collinear, with a free moment. Each site and saddle is converged to 0.03 eV/Å on DFT's own forces, and each saddle's DFT curvature along its path is negative or nearly zero, unless a doubt says otherwise. Forces had an SCF tolerance of 1e-6 eV an atom, which is looser than the default. Each energy had the default, and the program's search for lower electronic states.", "PBEsol": "Converged in the same way at its own lattice constant (+0.1%), with a cutoff of 420 eV. Its points began at r²SCAN+rVV10's, and it had no search of its own for other sites or paths.", "RPBE": "Converged in the same way at its own lattice constant (+3.2%), with a cutoff of 420 eV. Its points began at r²SCAN+rVV10's, and it had no search of its own for other sites or paths.", "search": "The learned potential PET-OMat-S v1.0.0, corrected to this case's 36 r²SCAN+rVV10 points, proposed the structures. From 17 unlike places it found 7 sites and traced 5 paths between sites, and 3 exchanges with one surface atom, of which DFT followed the lowest if it came within about 0.6 eV of the hops. Every energy here is DFT's, but which sites a saddle joins, and the stability of each point in other directions, rest on that corrected potential.", "left_out": "The energies have no zero-point or thermal part, and no spin–orbit coupling. The cell is neutral, and the surface has no defects but those named."}, "known_errors": ["Against 5 measured barriers along steps, r²SCAN+rVV10's median error is 35% (0.27 eV), and against 10 measured Ehrlich–Schwoebel barriers it is 0.15 eV (120% of their mean size), with 0.68 eV the worst. PBEsol's are 39% and 136%, and RPBE's 30% and 98%. Always guessing the median measured value would err by 18% and 0.05 eV (44%), so both miss our marks. It was noticed afterwards that one measured descent probably counts from a trap at the step's brink. Counted so, r²SCAN+rVV10's median error falls to 0.10 eV (85%), which still misses. Real steps have kinks, at which descent can be easier. On flat faces, mostly of metals, r²SCAN+rVV10's barriers have a median error of 26% against 87 measurements, which misses our mark of 20%.", "Against 26 measured adsorption energies of metal atoms, nearly all on metals, r²SCAN+rVV10's median error is 26% (0.53 eV; always guessing the measured median gives 15%), and it binds too strongly in 21. That misses our mark of 10%.", "A harder search from other starts, begun on another potential, was made for 7 random cases of this sort (1 slower one had not ended, and may do worse). It changed none of 27 barriers by over 0.03 eV, and 1 more had a value in only one of the searches. Rearranged structures are only met by chance, and it met one over 0.1 eV below the usual search's lowest in none of those cases.", "In 4 random cases at steps, one more layer with a finer k-mesh and more vacuum changed barriers by a mean of 0.02 eV (4% of their mean size) and at most 0.05 eV, and adsorption energies by a mean of 0.01 eV (1% or less of their mean size) and at most 0.01 eV. It changed one case's Ehrlich–Schwoebel barriers by more, from +0.09 to -0.06 eV by a hop, and from -0.07 to -0.16 by exchange. Wider terraces weren't tried. "], "meanings": "An adsorption energy is from the clean slab and the free atom, and is negative where the atom binds. The terrace's hop runs along the step, between the first and second rows behind the edge's own. A barrier for descending counts from the lowest site at the brink, or from the terrace's if the brink has none. An Ehrlich–Schwoebel barrier is the descent's saddle less that of the terrace's hop. In an exchange the adatom takes the place of an atom of the edge, and pushes it out to the step's foot. Exchange on the terrace and along the foot isn't covered, though on some (100) faces it is the terrace's easier move.", "energies_eV": {"barrier for hopping on the terrace": {"r²SCAN+rVV10": 0.053, "PBEsol": 0.051, "RPBE": 0.043}, "barrier for hopping along the step's foot": {"r²SCAN+rVV10": 0.337, "PBEsol": 0.392, "RPBE": 0.331}, "barrier for descending by a hop": {"r²SCAN+rVV10": 0.574, "PBEsol": 0.771, "RPBE": 0.582}, "Ehrlich–Schwoebel barrier, by a hop": {"r²SCAN+rVV10": 0.515, "PBEsol": 0.718, "RPBE": 0.519}, "barrier for descending by exchange": {"r²SCAN+rVV10": 0.15, "PBEsol": 0.095, "RPBE": 0.099}, "Ehrlich–Schwoebel barrier, by exchange": {"r²SCAN+rVV10": 0.091, "PBEsol": 0.042, "RPBE": 0.037}, "energy at the step's foot, from the terrace": {"r²SCAN+rVV10": -0.776, "PBEsol": -0.895, "RPBE": -0.697}, "adsorption energy at the step's foot": {"r²SCAN+rVV10": -3.903, "PBEsol": -4.532, "RPBE": -3.295}}, "agreement_between_methods": ["The barrier for hopping along the step's foot spans 0.061 eV among these 3 methods, or 17% of their mean size.", "The adsorption energy at the step's foot spans 1.237 eV among these 3 methods, or 32% of their mean size.", "Of descent by a hop and descent by exchange, descent by exchange is lower in r²SCAN+rVV10, PBEsol and RPBE.", "They agree on the sign of each energy that more than one of them gives."], "rates_per_second": {"about": "At 25, 100, 250 and 400 °C, for crossing one copy of that saddle from the site that its barrier counts from, by transition-state theory with no tunnelling or recrossing. Every method takes r²SCAN+rVV10's prefactors, which treat the adatom alone, on a held slab, as a quantum harmonic oscillator. The prefactors haven't been checked against measurements, and an error of 0.1 eV in a barrier changes a rate 49-fold at 25 °C and 5.6-fold at 400 °C.", "hopping on the terrace": {"prefactor": "2.2e12, 2.2e12, 2.2e12, 2.2e12 (from vibrations of 2.7, 3.1 and 6.0 THz at the site, and 3.8 and 6.0 THz across the saddle)", "note": "The barrier is under 3 kT from 25 °C in r²SCAN+rVV10, PBEsol and RPBE. The motion is then no longer by separate hops, and the rate is only a scale.", "r²SCAN+rVV10": "2.7e11, 4.2e11, 6.7e11, 8.6e11", "PBEsol": "3.0e11, 4.4e11, 7.0e11, 9.0e11", "RPBE": "4.1e11, 5.7e11, 8.3e11, 1.0e12", "fastest_over_slowest": "1.5, 1.4, 1.2, 1.2"}, "hopping along the step's foot": {"prefactor": "2.6e12, 2.6e12, 2.6e12, 2.6e12 (from vibrations of 3.0, 4.7 and 5.5 THz at the site, and 5.1 and 6.0 THz across the saddle)", "r²SCAN+rVV10": "5.3e6, 7.3e7, 1.5e9, 7.8e9", "PBEsol": "6.2e5, 1.3e7, 4.4e8, 3.0e9", "RPBE": "6.6e6, 8.9e7, 1.7e9, 8.7e9", "fastest_over_slowest": "11, 6.7, 3.9, 2.9"}, "descending by a hop": {"prefactor": "2.4e12, 2.4e12, 2.4e12, 2.4e12 (from vibrations of 2.7, 3.1 and 6.0 THz at the site, and 3.6 and 5.8 THz across the saddle)", "r²SCAN+rVV10": "4.7e2, 4.2e4, 7.0e6, 1.2e8", "PBEsol": "2.2e-1, 9.2e1, 8.9e4, 4.0e6", "RPBE": "3.5e2, 3.3e4, 5.9e6, 1.0e8", "fastest_over_slowest": "2.1e3, 4.6e2, 79, 30"}, "descending by exchange": {"prefactor": "2.2e12, 2.2e12, 2.2e12, 2.2e12 (assumed to be that for hopping on the terrace, so these rates may be tenfold off or more)", "note": "The barrier is under 3 kT from 100 °C in PBEsol, and from 250 °C in RPBE, and from 400 °C in r²SCAN+rVV10. The motion is then no longer by separate hops, and the rate is only a scale.", "r²SCAN+rVV10": "6.3e9, 2.0e10, 7.7e10, 1.6e11", "PBEsol": "5.4e10, 1.1e11, 2.6e11, 4.2e11", "RPBE": "4.6e10, 9.9e10, 2.4e11, 3.9e11", "fastest_over_slowest": "8.5, 5.5, 3.4, 2.6"}}, "sites_and_saddles_in_r²SCAN+rVV10": {"terrace site": {"nearest_neighbours_A": "2 Cu at 2.33, 1 Cu at 2.37", "distance_beyond_the_edge's_row_A": -2.87, "height_over_the_edge's_row_A": 1.87, "most_displaced_atom_of_the_slab": "Cu, by 0.05 Å", "adatom's_Bader_charge_e": 0.1, "adatom's_Hirshfeld_moment_muB": 1.07, "cell's_moment_muB": 1.06, "change_in_the_work_function_eV": -0.32, "atoms_around_the_adatom_A": "Ni 0.00 0.00 0.00; Cu -0.05 -1.12 -2.04; Cu 1.25 1.06 -1.66; Cu -1.34 1.05 -1.65; Cu 2.45 -1.09 -1.98; Cu -0.05 3.12 -1.32; Cu -2.56 -1.09 -1.99; Cu 1.20 -0.01 -3.90; Cu -1.31 -0.01 -3.90; Cu -0.05 2.16 -3.54; Cu 1.21 -3.23 -2.39"}, "saddle on the terrace": {"energy_over_the_terrace_site_eV": 0.053, "nearest_neighbours_A": "2 Cu at 2.29, 1 Cu at 2.68, 1 Cu at 2.72", "distance_beyond_the_edge's_row_A": -3.21, "height_over_the_edge's_row_A": 1.86, "most_displaced_atom_of_the_slab": "Cu, by 0.13 Å", "adatom's_Bader_charge_e": 0.1, "adatom's_Hirshfeld_moment_muB": 1.05, "cell's_moment_muB": 1.05, "change_in_the_work_function_eV": -0.32, "adatom's_rough_share_of_the_motion_along_the_path": 0.95, "atoms_around_the_adatom_A": "Ni 0.00 0.00 0.00; Cu -0.70 -0.80 -2.03; Cu 0.66 1.47 -1.63; Cu 1.80 -0.73 -1.85; Cu -1.85 1.33 -1.48; Cu 0.59 -2.89 -2.31; Cu 3.14 1.39 -1.56; Cu -0.65 3.50 -1.27; Cu -3.19 -0.76 -1.94; Cu 0.59 0.34 -3.84; Cu -1.94 -2.91 -2.33"}, "site at the brink": {"energy_over_the_terrace_site_eV": -0.006, "nearest_neighbours_A": "1 Cu at 2.32, 1 Cu at 2.34, 1 Cu at 2.36", "distance_beyond_the_edge's_row_A": -1.31, "height_over_the_edge's_row_A": 1.85, "most_displaced_atom_of_the_slab": "Cu, by 0.06 Å", "adatom's_Bader_charge_e": 0.08, "adatom's_Hirshfeld_moment_muB": 1.07, "cell's_moment_muB": 1.09, "change_in_the_work_function_eV": -0.31, "atoms_around_the_adatom_A": "Ni 0.00 0.00 0.00; Cu -0.05 1.67 -1.61; Cu 1.24 -0.52 -1.91; Cu -1.32 -0.51 -1.90; Cu 2.45 1.59 -1.56; Cu -2.54 1.60 -1.57; Cu -0.04 -2.63 -2.25; Cu -0.04 0.63 -3.81"}, "saddle of the descent by a hop": {"energy_over_the_terrace_site_eV": 0.567, "nearest_neighbours_A": "2 Cu at 2.30", "distance_beyond_the_edge's_row_A": 0.98, "height_over_the_edge's_row_A": 1.64, "most_displaced_atom_of_the_slab": "Cu, by 0.04 Å", "adatom's_Bader_charge_e": 0.08, "adatom's_Hirshfeld_moment_muB": 1.2, "cell's_moment_muB": 1.15, "change_in_the_work_function_eV": -0.31, "adatom's_rough_share_of_the_motion_along_the_path": 0.97, "atoms_around_the_adatom_A": "Ni 0.00 0.00 0.00; Cu 1.29 -0.68 -1.78; Cu -1.29 -0.68 -1.78; Cu 0.00 -2.79 -2.07; Cu 0.00 0.51 -3.53; Cu -3.78 -0.68 -1.78; Cu 3.78 -0.69 -1.79"}, "saddle of the descent by exchange": {"energy_over_the_terrace_site_eV": 0.144, "nearest_neighbours_A": "1 Cu at 2.27, 1 Cu at 2.32, 1 Cu at 2.39", "distance_beyond_the_edge's_row_A": -0.82, "height_over_the_edge's_row_A": 1.54, "most_displaced_atom_of_the_slab": "Cu, by 0.73 Å", "adatom's_Bader_charge_e": 0.04, "adatom's_Hirshfeld_moment_muB": 1.03, "cell's_moment_muB": 1.06, "change_in_the_work_function_eV": -0.19, "adatom's_rough_share_of_the_motion_along_the_path": 0.26, "atoms_around_the_adatom_A": "Ni 0.00 0.00 0.00; Cu -0.21 1.81 -1.36; Cu 1.12 -1.11 -1.70; Cu -1.40 -1.04 -1.64; Cu 2.19 1.04 -1.32; Cu -2.59 1.08 -1.35; Cu -0.16 0.14 -3.51; Cu -0.17 -3.18 -2.05; Cu 1.14 2.29 -3.22; Cu 3.61 -1.03 -1.68"}, "site at the step's foot": {"energy_over_the_terrace_site_eV": -0.776, "nearest_neighbours_A": "1 Cu at 2.34, 1 Cu at 2.41, 1 Cu at 2.43, 1 Cu at 2.45, 1 Cu at 2.46", "distance_beyond_the_edge's_row_A": 2.14, "height_over_the_edge's_row_A": -0.07, "most_displaced_atom_of_the_slab": "Cu, by 0.10 Å", "adatom's_Bader_charge_e": 0.05, "adatom's_Hirshfeld_moment_muB": 0.96, "cell's_moment_muB": 0.98, "change_in_the_work_function_eV": -0.05, "atoms_around_the_adatom_A": "Ni 0.00 0.00 0.00; Cu 0.03 -0.97 -2.13; Cu -1.25 1.21 -1.68; Cu 1.29 1.20 -1.68; Cu -1.23 -2.10 -0.27; Cu 1.27 -2.09 -0.26; Cu -2.49 -0.92 -2.03; Cu 2.54 -0.92 -2.03; Cu 0.02 3.31 -1.31; Cu -1.24 0.10 -3.98; Cu -1.24 -3.12 -2.49; Cu 1.29 0.10 -3.98; Cu 1.29 -3.12 -2.48"}, "saddle along the step's foot": {"energy_over_the_terrace_site_eV": -0.44, "nearest_neighbours_A": "2 Cu at 2.28, 1 Cu at 2.51, 1 Cu at 2.52", "distance_beyond_the_edge's_row_A": 2.1, "height_over_the_edge's_row_A": -0.06, "most_displaced_atom_of_the_slab": "Cu, by 0.20 Å", "adatom's_Bader_charge_e": 0.1, "adatom's_Hirshfeld_moment_muB": 0.99, "cell's_moment_muB": 1.03, "change_in_the_work_function_eV": -0.06, "adatom's_rough_share_of_the_motion_along_the_path": 0.89, "atoms_around_the_adatom_A": "Ni 0.00 0.00 0.00; Cu -0.02 1.34 -1.83; Cu -0.02 -2.27 -0.25; Cu 1.22 -0.88 -2.01; Cu -1.26 -0.88 -1.99; Cu 2.46 -2.07 -0.27; Cu 2.48 1.23 -1.66; Cu -2.52 1.23 -1.66; Cu -2.51 -2.07 -0.26; Cu 1.25 3.37 -1.34; Cu -1.29 3.38 -1.34; Cu -0.02 -3.10 -2.50; Cu -0.02 0.13 -3.99"}}, "clean_surface": {"work_function_eV": {"r²SCAN+rVV10": 4.74, "PBEsol": 4.77, "RPBE": 4.43}}, "free_atom": {"moment_muB": {"r²SCAN+rVV10": 2.0, "PBEsol": 2.0, "RPBE": 2.0}}, "run_times": ["r²SCAN+rVV10 relaxation of a bulk metal in the DFT code (1 atoms): 8 s on 8 vCPUs (AMD EPYC).", "r²SCAN+rVV10 relaxation of a clean slab (96 atoms): 491 s on 16 vCPUs (AMD EPYC).", "search for sites and paths on the learned potential PET-OMat-S v1.0.0 (97 atoms): 135 s on 8 vCPUs (Intel Xeon).", "r²SCAN+rVV10 single points that steer the search in the DFT code, 8 runs (97 atoms): 597 to 1,680 s each on 16 vCPUs (AMD EPYC, AMD EPYC 9755, Intel Xeon, Intel Xeon 6975P-C).", "search for sites and paths on the learned potential PET-OMat-S v1.0.0, corrected to the DFT points so far, 4 runs (97 atoms): 134 to 325 s each on 8 vCPUs (AMD EPYC, Intel Xeon).", "r²SCAN+rVV10 points that settle a minimum, and its search for lower states, in the DFT code, 4 runs (97 atoms): 1,233 to 4,432 s each on 16 vCPUs (AMD EPYC, Intel Xeon, Intel Xeon 6975P-C).", "convergence of a site or saddle in the DFT code, with no result as it passed its time limit: 25,204 s on 16 vCPUs (Intel Xeon).", "r²SCAN+rVV10 points that settle a saddle, and its search for lower states, in the DFT code (97 atoms): 10,270 s on 32 vCPUs (Intel Xeon).", "r²SCAN+rVV10 points that settle a saddle, and its search for lower states, in the DFT code, 3 runs (97 atoms): 2,265 to 3,937 s each on 16 vCPUs (AMD EPYC, Intel Xeon).", "r²SCAN+rVV10 single point of a clean slab, with the search for lower states, in the DFT code (96 atoms): 958 s on 16 vCPUs (Intel Xeon).", "r²SCAN+rVV10 states of a free atom in the DFT code (1 atoms): 150 s on 8 vCPUs (AMD EPYC).", "r²SCAN+rVV10 single points for the adatom's vibrations in the DFT code, 6 runs (97 atoms): 3,530 to 8,728 s each on 16 vCPUs (AMD EPYC 9755, Intel Xeon 6975P-C, Intel Xeon Platinum 8488C).", "PBEsol relaxation of a bulk metal in the DFT code (1 atoms): 7 s on 8 vCPUs (AMD EPYC).", "PBEsol relaxation of a clean slab, 2 runs (96 atoms): 31 to 380 s each on 16 vCPUs (AMD EPYC).", "PBEsol single point of a clean slab, with the search for lower states, in the DFT code (96 atoms): 314 s on 16 vCPUs (AMD EPYC).", "PBEsol states of a free atom in the DFT code (1 atoms): 58 s on 8 vCPUs (AMD EPYC).", "PBEsol points that settle a minimum, and its search for lower states, in the DFT code, 3 runs (97 atoms): 738 to 976 s each on 16 vCPUs (AMD EPYC 9755, Intel Xeon 6975P-C).", "PBEsol points that settle a saddle, and its search for lower states, in the DFT code, 4 runs (97 atoms): 1,073 to 2,317 s each on 16 vCPUs (AMD EPYC 9755, Intel Xeon 6975P-C, Intel Xeon Platinum 8259CL).", "RPBE relaxation of a bulk metal in the DFT code (1 atoms): 6 s on 8 vCPUs (AMD EPYC).", "RPBE relaxation of a clean slab, 2 runs (96 atoms): 41 to 372 s each on 16 vCPUs (AMD EPYC).", "RPBE single point of a clean slab, with the search for lower states, in the DFT code (96 atoms): 398 s on 16 vCPUs (AMD EPYC).", "RPBE states of a free atom in the DFT code (1 atoms): 18 s on 8 vCPUs (AMD EPYC).", "RPBE points that settle a minimum, and its search for lower states, in the DFT code, 3 runs (97 atoms): 810 to 1,591 s each on 16 vCPUs (AMD EPYC 9755, Intel Xeon 6975P-C, Intel Xeon Platinum 8488C).", "RPBE points that settle a saddle, and its search for lower states, in the DFT code, 4 runs (97 atoms): 1,063 to 1,912 s each on 16 vCPUs (AMD EPYC 9755)."]}